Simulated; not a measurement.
{"defect": "a vacancy of O", "place": "5.8 Å into the amorphous Al₂O₃ from interface 1, monolayer WSe₂ under amorphous Al₂O₃", "stack": "amorphous Al₂O₃ on monolayer WSe₂", "series": ["the O vacancy in a stack of amorphous Al₂O₃ on monolayer WSe₂, by its depth at interface 1, monolayer WSe₂ under amorphous Al₂O₃"], "model": "The clean cell has 220 atoms and is 13.2 × 11.4 Å in the plane. It repeats 6 Å of monolayer WSe₂ and 13 Å of amorphous Al₂O₃, with no vacuum. The periodic stack alternates unstrained monolayer WSe₂ with amorphous Al₂O₃, whose outermost O atoms are 11 Å apart, across van der Waals gaps. The oxide's faces have 2.7 H atoms per nm², in six hydroxyl groups and one water molecule that is bound to Al. The oxide was melted and quenched alone, between flat walls, on the learned potential NEP89, and then annealed on the learned potential PET-MAD, while a restraint kept the film from polarising along the normal. This one was chosen from 8 that r²SCAN+rVV10 relaxed, by their energies, gaps, built-in fields and odd coordinations. r²SCAN+rVV10 aged it by keeping whichever of 126 local disturbances lowered it, and relaxed its atoms and its period. It is one model of many possible local structures.", "method": "Plane-wave PAW DFT in our DFT code, with waves that fade out about a cutoff of 510 eV and end at 561, the one k-point (¼, ¼, ¼) and 0.01 eV of Gaussian smearing. The meta-GGA r²SCAN and the screened hybrid HSE06 each relaxed all the atoms, at a fixed lattice. In this stack r²SCAN has rVV10 and HSE06 has D3(BJ), and the others have no dispersion. In the model that corrects for periodic images, the sheet has its bulk crystal's permittivities over one layer's spacing, and a further 0.6 Å of vacuum, with smoothed edges, parts it from the insulator on each side. That width was fitted to the far atoms' potentials in 58 charged states of such stacks with glasses, and in five with h-BN. The learned potential PET-MAD, which knows no charge, relaxed 62 starts near this site and proposed 21 forms. Rough neutral single points, and then the relaxed states' orbitals, suggested which charges could be stable with the Fermi level between about -1.6 and 3.1 eV on HSE06's scale below. No charge past ±4 was tried, nor past ±2 in a cell that differs from the clean one only by an O atom or an added H. r²SCAN relaxed the likeliest forms, and some that were built by rule, with the charge +2, +1 or 0. In each charge that it held, it also relaxed any new form among the lowest two that another learned potential found from those forms and 32 or more distortions. That search had two rounds, whose starts and forms are counted together, repeats included. The second had more and other distortions, and handed up to twice as many forms to r²SCAN. HSE06 relaxed the lowest of them and further starts, with the charge +2, +1 or 0. Each charge's lowest state was then solved again, in every functional, with a free spin and a search for lower electronic states. A charge counts only if it stays at the defect. Its periodic images are removed by this study's own solution of Komsa and Pasquarello's model, with a Gaussian charge and a fitted dipole between layers of calculated permittivity, lined up at the far atoms. As a check, HSE06 relaxed each state again in a cell of twice the area, without that search. A layer's band edges are calculated apart, in the same functional on a k-mesh, and lined up by the potential at its inner atoms. They are the bulk material's, and lack a thin layer's confinement, though a monolayer's are those of the lone sheet. A crystal's have r²SCAN's shift from spin–orbit coupling, which nothing else has, and a glass's lie in the tails of its bands. No energy has vibrations or temperature.", "known_errors": "Against 10 measured levels of dangling bonds at Si and SiC under SiO₂, HSE06 was 0.58 eV off on average (28% of the gap). That failed our check, as it did no better between like cases than predicting no change. On Si its +1/0 levels were on average 0.31 eV too low (28%), and its 0/−1 levels 0.13 eV too high (12%). On SiC those of a C adatom over a second-layer C, which may not be the measured centre, were 2.01 eV too high (62%). Against 46 measured levels of main-group defects in bulk crystals, placed in the middle of such stacks' channels, HSE06 gave a value for 43, and was 0.13 eV off on average (7% of the gap). That missed our marks, but beat predicting no change between like cases. Against 24 measured levels of transition metals placed likewise, HSE06 was 0.18 eV off on average (13% of the gap). That passed our check. Against 9 measured levels in insulators, which are less surely assigned, HSE06 gave a value for 7, and was 0.54 eV off on average (8% of the insulator's calculated gap), mostly too low. That missed our marks, but beat predicting no change between like cases. Against 36 measured valence offsets at insulators, HSE06 was 0.73 eV off on average (36% of their size), mostly too low. That missed our marks, but beat predicting no change between like cases. HSE06's isotropic hyperfine couplings were a median of 22% from 9 measured ones. That missed our marks, but beat predicting no change between like cases. A 4×4 k-mesh moved r²SCAN's formation energies of seven defects by up to 0.03 eV (about 1%) in a stack on Si that is 12 Å wide, and a Si vacancy's by 0.18 eV (about 5%) in one of 11 Å. The search for forms had one round unless the method says two, and it can miss a lower one, above all in a glass. After one round, a harder search put some charge over 0.1 eV lower in r²SCAN in 18 of 70 random defects, by 0.55 eV on average (19% of those formation energies) and up to 1.3. After two, a third round did so in 8 of 50 others, by 0.47 eV on average (23% of those formation energies) and up to 1.0. A state with fewer than two unpaired electrons had our DFT code's light search for lower electronic states, and its standard one lowered none of 180 such states. In 139 defects, VASP's r²SCAN levels on the same structures differed by 0.02 eV on average (0.8% of the first layer's HSE06 gap).", "notes": ["In HSE06 the far atoms' potential fits the model of charge +2 poorly, so its correction is less sure.", "No vacancy was annealed. An ionic glass can close up around an ionised one, so charge +2 may reach lower forms, which would raise its levels. In two bulk cells of amorphous IGZO, anneals gained 0.5 to 0.9 eV, though much of that may have been the glass's own ageing.", "The defect may have further levels in its own layer's wider gap, since a charge whose orbital lies in the bands of monolayer WSe₂ can't be kept on it here.", "A level within about 1 eV of an edge of amorphous Al₂O₃ may be that of a carrier which the glass traps by itself, beside the defect.", "At a level outside the gap of monolayer WSe₂, one of the two charges would in time give its carrier to those bands. It stays at the defect here, since this thin cell's gap is wider or its own atoms hold it."], "conventions": "Edges, levels and orbitals count from each functional's own valence edge of monolayer WSe₂, where that layer comes nearest to the defect. A formation energy has the Fermi level there, and exchanges atoms with O₂ molecules. Atoms keep their numbers in the clean stack. The near atoms' places count from the defect's centre, with z across the layers. Each is at its periodic image nearest that, so a bond may cross the cell's edge. An IAO charge is an atom's charge in our DFT code's intrinsic atomic orbitals. A distortion leaves out any shift of the whole sheet against the film.", "the_site_in_the_clean_stack_in_HSE06": {"atoms": [{"atom": "O164", "bonds_angstrom": ["Al 1.844", "Al 1.871", "Al 1.917", "Al 2.143"], "bond_angles_degrees": [95.0, 97.9, 101.4, 111.8, 116.6, 131.1], "iao_charge": -0.87}], "distances_between_its_neighbours_angstrom": [2.8, 3.0, 3.09, 3.2, 3.33, 3.45]}, "band_edges_eV": {"HSE06": {"monolayer WSe₂": {"valence": 0.0, "conduction": 1.75}, "amorphous Al₂O₃": {"valence": -2.31, "conduction": 3.13}}, "HISS": {"monolayer WSe₂": {"valence": 0.0, "conduction": 1.82}, "amorphous Al₂O₃": {"valence": -2.9, "conduction": 3.6}}, "TASK": {"monolayer WSe₂": {"valence": 0.0, "conduction": 1.49}, "amorphous Al₂O₃": {"valence": -1.78, "conduction": 4.33}}, "r²SCAN": {"monolayer WSe₂": {"valence": 0.0, "conduction": 1.41}, "amorphous Al₂O₃": {"valence": -1.65, "conduction": 2.65}}}, "lowest held charges as the Fermi level rises through the gap of monolayer WSe₂": {"HSE06": ["+2"], "HISS": ["+2"], "TASK": ["+2"], "r²SCAN": ["+2"]}, "charge_transition_levels": [{"charges": "+2/+1", "eV": {"HSE06": 2.69, "HISS": 2.94, "TASK": 2.75, "r²SCAN": 2.35}, "against monolayer WSe₂": {"over the conduction edge": ["HSE06", "HISS", "TASK", "r²SCAN"]}, "in_HSE06": {"both_charges_can_be_the_lowest": false, "mass_weighted_distortion_angstrom_root_u": 8.9, "note": "The two charges differ in their bonds, so the distortion and any relaxation energy include that rebonding, which may have a barrier.", "from the edges of monolayer WSe₂, eV": {"over_valence": 2.69, "under_conduction": -0.94}, "from the edges of amorphous Al₂O₃, eV": {"over_valence": 5.0, "under_conduction": 0.44}, "at the fixed atoms of charge +1": {"vertical_level_eV": -0.11, "relaxation_energy_eV": 2.8}, "eV in a cell of twice the area": 2.57}}, {"charges": "+2/0", "eV": {"HSE06": 1.97, "HISS": 2.22, "TASK": 1.96, "r²SCAN": 1.75}, "against monolayer WSe₂": {"over the conduction edge": ["HSE06", "HISS", "TASK", "r²SCAN"]}, "in_HSE06": {"both_charges_can_be_the_lowest": true, "mass_weighted_distortion_angstrom_root_u": 11.7, "note": "The two charges differ in their bonds, so the distortion and any relaxation energy include that rebonding, which may have a barrier.", "from the edges of monolayer WSe₂, eV": {"over_valence": 1.97, "under_conduction": -0.22}, "from the edges of amorphous Al₂O₃, eV": {"over_valence": 4.28, "under_conduction": 1.16}, "eV in a cell of twice the area": 1.89}}, {"charges": "+1/0", "eV": {"HSE06": 1.25, "HISS": 1.5, "TASK": 1.17, "r²SCAN": 1.16}, "against monolayer WSe₂": {"in the gap": ["HSE06", "HISS", "TASK", "r²SCAN"]}, "in_HSE06": {"both_charges_can_be_the_lowest": false, "note": "The two charges differ in their bonds, so the distortion and any relaxation energy include that rebonding, which may have a barrier.", "from the edges of monolayer WSe₂, eV": {"over_valence": 1.25, "under_conduction": 0.49}, "from the edges of amorphous Al₂O₃, eV": {"over_valence": 3.56, "under_conduction": 1.87}, "eV in a cell of twice the area": 1.22}}], "U = E(q+1) + E(q−1) − 2E(q), in eV, by q": {"+1": {"HSE06": -1.43, "HISS": -1.44, "TASK": -1.58, "r²SCAN": -1.19}}, "charge_states": [{"charge": "+2", "formation_energy_eV": {"HSE06": 2.64, "HISS": 2.43, "r²SCAN": 3.28}, "in_HSE06": {"net_spin_moment_mu_B": 0, "atoms": [{"atom": "Al110", "bonds_angstrom": {"O191": 1.774, "O205": 1.783, "O117": 1.797, "O174": 1.8}, "bond_angles_degrees": [88.3, 93.1, 95.1, 103.8, 144.5, 144.5], "iao_charge": 1.37, "iao_charge_in_the_clean_stack": 1.31}, {"atom": "Al107", "bonds_angstrom": {"O205": 1.794, "O119": 1.846, "O196": 1.907, "O207": 1.907, "O187": 2.065}, "iao_charge": 1.32, "iao_charge_in_the_clean_stack": 1.32}, {"atom": "Al105", "bonds_angstrom": {"O151": 1.751, "O194": 1.755, "O192": 1.763, "O198": 1.817}, "bond_angles_degrees": [100.7, 103.3, 107.5, 108.2, 110.1, 126.0], "iao_charge": 1.35, "iao_charge_in_the_clean_stack": 1.31}, {"atom": "Al49", "bonds_angstrom": {"O207": 1.76, "O188": 1.774, "O142": 1.783, "O192": 1.802}, "bond_angles_degrees": [98.3, 101.3, 105.1, 107.7, 121.4, 124.5], "iao_charge": 1.36, "iao_charge_in_the_clean_stack": 1.33}, {"atom": "Al93", "bonds_angstrom": {"O209": 1.86, "O124": 1.888, "O117": 1.924, "O140": 1.926, "O204": 1.963}, "iao_charge": 1.33, "iao_charge_in_the_clean_stack": 1.3}, {"atom": "O205", "bonds_angstrom": {"Al110": 1.783, "Al107": 1.794, "Al103": 2.018}, "bond_angles_degrees": [89.0, 97.7, 142.2], "iao_charge": -0.89, "iao_charge_in_the_clean_stack": -0.86}, {"atom": "Al103", "bonds_angstrom": {"O197": 1.805, "O174": 1.818, "O118": 1.84, "O171": 1.884, "O205": 2.018}, "iao_charge": 1.31, "iao_charge_in_the_clean_stack": 1.27}, {"atom": "O207", "bonds_angstrom": {"Al49": 1.76, "Al67": 1.827, "Al107": 1.907}, "bond_angles_degrees": [88.8, 126.6, 139.0], "iao_charge": -0.89, "iao_charge_in_the_clean_stack": -0.9}], "distances_across_the_defect_angstrom": {"Al107–Al49": 3.28, "Al110–Al107": 3.38, "Al105–Al49": 3.42, "Al110–Al49": 3.61, "Al110–Al105": 3.68, "Al107–Al105": 4.37}, "new_bonds_angstrom": {"Se30–Al106": 2.5, "Al68–O122": 2.07, "Al107–O187": 2.07, "Al107–O207": 1.91}, "broken_bonds_angstrom": {"Al93–O205": 2.78, "Al103–O207": 2.56, "Al106–O191": 2.88, "Al107–O124": 3.31}, "largest_move_of_a_host_atom_angstrom": {"within 5 Å": 1.18, "beyond": 0.8}, "included_correction_for_periodic_images_eV": 0.43, "near_atoms_angstrom": {"O192": [-0.88, -1.73, -0.19], "O205": [-0.26, 2.01, 0.47], "Al110": [-0.81, 1.57, -1.16], "Al105": [0.72, -1.78, -0.93], "Al49": [-1.95, -1.02, 1.07], "Al107": [0.11, 1.32, 2.09], "O191": [-1.08, 0.21, -2.27], "O151": [1.38, -0.6, -2.04], "O207": [-1.58, 0.43, 1.99], "O119": [1.0, -0.25, 2.5], "O194": [1.95, -1.9, 0.31], "O174": [-2.5, 1.62, -0.55], "Al53": [1.75, -1.76, 2.04], "O117": [0.49, 2.52, -1.96], "O124": [2.6, 1.94, 0.0], "Al103": [-2.12, 2.68, 0.88], "O142": [-3.54, -0.7, 0.32], "O188": [-1.75, -2.28, 2.31], "O198": [0.64, -3.38, -1.78], "Al93": [1.75, 3.42, -0.82], "O196": [1.46, 2.56, 2.61], "O118": [-1.56, 2.8, 2.63], "Al67": [-2.04, 1.22, 3.58], "O187": [-0.27, 1.24, 4.12], "O197": [-2.12, 4.15, -0.16], "O140": [2.4, 4.19, 0.82], "O171": [-3.88, 2.87, 1.53], "O204": [0.73, 5.08, -1.0], "O209": [3.14, 3.93, -1.96]}}, "change of HSE06's formation energy in a cell of twice the area, eV": 0.1, "higher_forms_without_the_electronic_search": {"r²SCAN": [{"eV_higher": 0.06, "net_spin_moment_mu_B": 0, "new_bonds_angstrom": {"Al68–O122": 2.05, "Al74–O193": 1.96, "Al98–O114": 1.94, "Al107–O187": 2.06, "Al107–O207": 1.94, "Al110–O192": 2.05}, "broken_bonds_angstrom": {"Al74–O152": 2.44, "Al74–O200": 3.26, "Al93–O205": 2.64, "Al96–O192": 3.69, "Al107–O124": 3.3}}, {"eV_higher": 0.26, "net_spin_moment_mu_B": 0, "new_bonds_angstrom": {"Se30–Al106": 2.51, "Al88–O153": 2.15}, "broken_bonds_angstrom": {"Al93–O124": 2.61, "Al93–O205": 2.9, "Al106–O191": 2.82}}]}}, {"charge": "+1", "formation_energy_eV": {"HSE06": 5.32, "HISS": 5.37, "r²SCAN": 5.63}, "in_HSE06": {"net_spin_moment_mu_B": 1, "atoms": [{"atom": "Al110", "bonds_angstrom": {"O174": 1.799, "O117": 1.828, "O205": 1.889, "O191": 1.928}, "bond_angles_degrees": [84.9, 89.6, 90.3, 99.0, 137.7, 174.1], "iao_charge": 1.15, "iao_charge_in_the_clean_stack": 1.31}, {"atom": "Al107", "bonds_angstrom": {"O205": 1.794, "O119": 1.832, "O124": 1.86, "O196": 1.91}, "bond_angles_degrees": [88.1, 94.0, 95.9, 96.9, 119.5, 144.4], "iao_charge": 1.21, "iao_charge_in_the_clean_stack": 1.32}, {"atom": "Al105", "bonds_angstrom": {"O151": 1.759, "O192": 1.769, "O194": 1.77, "O198": 1.859}, "bond_angles_degrees": [97.4, 102.1, 103.0, 105.8, 116.8, 127.2], "iao_charge": 1.26, "iao_charge_in_the_clean_stack": 1.31}, {"atom": "Al49", "bonds_angstrom": {"O207": 1.756, "O142": 1.795, "O188": 1.802, "O192": 1.845}, "bond_angles_degrees": [94.9, 100.5, 103.1, 106.6, 117.4, 135.8], "iao_charge": 1.32, "iao_charge_in_the_clean_stack": 1.33}], "distances_across_the_defect_angstrom": {"Al110–Al107": 2.96, "Al105–Al49": 3.32, "Al110–Al49": 3.36, "Al110–Al105": 3.4, "Al107–Al49": 3.63, "Al107–Al105": 3.71}, "largest_move_of_a_host_atom_angstrom": {"within 5 Å": 0.26, "beyond": 0.58}, "hirshfeld_spins": {"Al110": 0.24, "Al107": 0.17, "Al105": 0.11, "O205": 0.09}, "hyperfine_couplings_MHz": [{"atom": "Al110", "isotope": "Al-27", "isotropic": 325.0, "principal_values": [306.8, 307.3, 360.9]}, {"atom": "Al107", "isotope": "Al-27", "isotropic": 120.5, "principal_values": [111.1, 111.5, 138.8]}, {"atom": "O205", "isotope": "O-17", "isotropic": -64.4, "principal_values": [-91.5, -51.0, -50.7]}, {"atom": "O192", "isotope": "O-17", "isotropic": -74.0, "principal_values": [-88.2, -67.0, -66.8]}], "localised_orbitals": [{"eV": 0.6, "spin": "up", "filling": 1.0, "share_on_the_near_atoms": 0.92, "largest_shares": {"Al110": 0.24, "Al107": 0.16, "O205": 0.1, "Al105": 0.08}}], "included_correction_for_periodic_images_eV": 0.13, "near_atoms_angstrom": {"Al110": [-0.7, 1.41, -1.15], "Al107": [0.97, 1.24, 1.29], "Al105": [0.64, -1.71, -0.94], "O192": [-1.04, -1.77, -0.36], "Al49": [-1.96, -0.88, 0.96], "O205": [-0.14, 2.34, 0.4], "O151": [1.3, -0.63, -2.16], "O207": [-1.8, 0.66, 1.8], "O119": [1.05, -0.22, 2.4], "O194": [1.91, -1.9, 0.28], "O191": [-1.25, 0.31, -2.62], "O174": [-2.41, 1.56, -0.6], "O124": [2.45, 1.7, 0.27], "O117": [0.54, 2.45, -2.01], "Al53": [1.75, -1.8, 2.02], "Al103": [-2.04, 2.55, 0.95], "O188": [-1.73, -2.17, 2.21], "O142": [-3.6, -0.7, 0.26], "O198": [0.66, -3.36, -1.79], "O196": [1.53, 2.54, 2.58]}}, "change of HSE06's formation energy in a cell of twice the area, eV": -0.01}, {"charge": "0", "formation_energy_eV": {"HSE06": 6.58, "HISS": 6.87, "r²SCAN": 6.79}, "in_HSE06": {"net_spin_moment_mu_B": 0, "atoms": [{"atom": "Al110", "bonds_angstrom": {"O174": 1.805, "O117": 1.823, "O205": 1.899, "O191": 1.993, "Al105": 2.713}, "iao_charge": 1.11, "iao_charge_in_the_clean_stack": 1.31}, {"atom": "Al107", "bonds_angstrom": {"O205": 1.809, "O119": 1.869, "O124": 1.905, "O196": 2.028, "Al105": 2.806}, "iao_charge": 1.11, "iao_charge_in_the_clean_stack": 1.32}, {"atom": "Al105", "bonds_angstrom": {"O151": 1.761, "O192": 1.784, "O194": 1.808, "Al110": 2.713, "Al107": 2.806}, "iao_charge": 0.93, "iao_charge_in_the_clean_stack": 1.31}, {"atom": "Al49", "bonds_angstrom": {"O207": 1.759, "O142": 1.79, "O188": 1.795, "O192": 1.819}, "bond_angles_degrees": [95.3, 101.1, 103.6, 107.1, 118.8, 132.7], "iao_charge": 1.34, "iao_charge_in_the_clean_stack": 1.33}, {"atom": "Al51", "bonds_angstrom": {"O141": 1.775, "O194": 1.787, "O132": 1.816, "O175": 1.877}, "bond_angles_degrees": [93.4, 96.7, 103.2, 111.0, 113.9, 136.3], "iao_charge": 1.35, "iao_charge_in_the_clean_stack": 1.37}, {"atom": "O172", "bonds_angstrom": {"Al90": 1.713, "Al86": 1.764}, "bond_angles_degrees": [115.0], "iao_charge": -0.93, "iao_charge_in_the_clean_stack": -0.89}, {"atom": "O198", "bonds_angstrom": {"Al97": 1.78, "Al83": 1.782, "Al96": 2.139}, "bond_angles_degrees": [107.4, 118.2, 119.2], "iao_charge": -0.9, "iao_charge_in_the_clean_stack": -0.89}], "distances_across_the_defect_angstrom": {"Al110–Al105": 2.71, "Al110–Al107": 2.76, "Al107–Al105": 2.81, "Al105–Al49": 2.99, "Al110–Al49": 3.37, "Al107–Al49": 3.55}, "new_bonds_angstrom": {"Al51–O175": 1.88, "Al96–O198": 2.14, "Al105–Al107": 2.81, "Al105–Al110": 2.71}, "broken_bonds_angstrom": {"Al51–O172": 2.52, "Al105–O198": 2.95}, "largest_move_of_a_host_atom_angstrom": {"within 5 Å": 0.7, "beyond": 0.88}, "localised_orbitals": [{"eV": -0.32, "spin": "both", "filling": 1.0, "share_on_the_near_atoms": 0.92, "largest_shares": {"Al105": 0.26, "Al110": 0.15, "Al107": 0.14, "O205": 0.09}}], "included_correction_for_periodic_images_eV": 0.0, "near_atoms_angstrom": {"Al105": [0.58, -0.96, -0.56], "Al110": [-0.65, 1.41, -1.07], "Al107": [0.91, 1.2, 1.2], "O192": [-1.0, -1.73, -0.28], "Al49": [-1.95, -0.89, 1.02], "O205": [-0.13, 2.46, 0.43], "O151": [1.32, -0.69, -2.13], "O207": [-1.76, 0.66, 1.83], "O194": [1.85, -1.89, 0.33], "O119": [1.07, -0.19, 2.45], "O191": [-1.22, 0.27, -2.6], "O174": [-2.37, 1.56, -0.57], "O124": [2.43, 1.8, 0.22], "O117": [0.56, 2.41, -2.0], "Al53": [1.76, -1.76, 2.07], "Al103": [-2.03, 2.59, 0.96], "O188": [-1.71, -2.16, 2.26], "O142": [-3.58, -0.69, 0.3], "Al96": [-1.6, -3.46, -0.96], "O196": [1.56, 2.56, 2.56], "O198": [0.35, -3.61, -1.83], "O172": [4.16, -0.36, 0.1], "Al51": [3.33, -2.71, -0.24], "Al86": [4.14, 1.26, -0.6], "O132": [3.38, -2.28, -2.0], "Al90": [4.52, -0.43, 1.77], "Al97": [0.16, -3.44, -3.59], "O175": [2.64, -4.43, 0.1], "Al83": [1.48, -4.84, -1.22], "O141": [4.96, -3.01, 0.4]}}, "change of HSE06's formation energy in a cell of twice the area, eV": -0.05, "higher_forms_without_the_electronic_search": {"HSE06": [{"eV_higher": 0.09, "net_spin_moment_mu_B": 0, "new_bonds_angstrom": {"Al96–O198": 2.07, "Al105–Al110": 2.69, "Al107–O207": 1.94}, "broken_bonds_angstrom": {"Al103–O207": 2.54, "Al105–O198": 2.98, "Al107–O124": 2.7}}], "r²SCAN": [{"eV_higher": 0.11, "net_spin_moment_mu_B": 0, "new_bonds_angstrom": {"Al96–O198": 2.08, "Al105–Al110": 2.7, "Al107–O207": 1.95}, "broken_bonds_angstrom": {"Al103–O207": 2.53, "Al105–O198": 2.96, "Al107–O124": 2.67}}]}}], "to_add_to_HSE06's_formation_energies_eV": {"with O from amorphous Al₂O₃ that is in equilibrium with the element Al": -5.04}, "agreement_of_the_functionals": {"formation_energies_of_one_sign": "3 of 3"}, "run_times": ["r²SCAN relaxation in our DFT code (220 atoms): 133 s on 16 vCPUs (AMD EPYC).", "search of the defect's forms with the learned potential PET-MAD, 2 runs (219 atoms): 260 to 377 s each on 16 vCPUs (AMD EPYC, Intel Xeon).", "r²SCAN single point with a search for lower states in our DFT code (220 atoms): 331 s on 16 vCPUs (AMD EPYC).", "r²SCAN rough single points on the proposed forms in our DFT code, 6 runs (219 atoms): 62 to 138 s each on 16 vCPUs (AMD EPYC 9755, Intel Xeon 6975P-C).", "r²SCAN relaxation in our DFT code, 19 runs (219 to 220 atoms): 14 to 48 s each on one H100.", "relaxations with a learned potential, and not DFT, 6 runs (219 atoms): 9 to 18 s each on one shared H100.", "r²SCAN single point with a search for lower states in our DFT code, 3 runs (219 atoms): 13 to 19 s each on one H100.", "HSE06 relaxation in our DFT code, 2 runs (220 to 440 atoms): 34 to 50 s each on one H200.", "HSE06 single point with a search for lower states in our DFT code (220 atoms): 45 s on one H200.", "HSE06 relaxation in our DFT code, 8 runs (219 to 439 atoms): 20 to 110 s each on one H100.", "HSE06 single point with a search for lower states in our DFT code, 5 runs (219 atoms): 38 to 135 s each on one H100.", "HISS single point with a search for lower states in our DFT code, 4 runs (219 to 220 atoms): 53 to 72 s each on one H100.", "TASK single point with a search for lower states in our DFT code, 3 runs (219 atoms): 14 to 20 s each on one H100.", "TASK single point with a search for lower states in our DFT code (220 atoms): 304 s on 16 vCPUs (AMD EPYC)."]}